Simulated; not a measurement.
{"formula": "SrLa3Fe4O12", "space_group": "Pm", "property": "altermagnetism and spin splitting", "method": {"name": "r²SCAN+U (U = 2.5 eV on Fe)", "program": "dft", "known_error": "Its classing of a given order agreed with a second analysis for all 137 antiferromagnets in our tests, so it is as sure as the calculated order and structure."}, "notes": ["In the calculated order, spins are opposed in all of the Fe1–Fe1 pairs at 3.89 Å and in none of the Fe1–Fe2 pairs at 3.89 Å. An element's sites are numbered as they come in the structure. The real crystal's pattern can be another.", "The remaining notes are on the crystal's structure and ground state.", "r²SCAN+U can choose the wrong magnetic order, or give one to a crystal that really has none."], "caution": "The crystal's structure or ground state is in some doubt; see the notes after the results.", "values": {"is_altermagnet": false, "largest_spin_moment_within_a_sphere_μB": 3.81, "best_other_order_less_best_altermagnet_meV_per_magnetic_atom": -30}, "structure": {"cell": {"a": 5.54, "b": 7.851, "c": 5.522, "beta": 90.61}, "sites": [["Sr", "1a", -0.0003, 0, -0.0036], ["La", "1a", 0.4881, 0, 0.5014], ["La", "1b", 0.4932, 0.5, 0.4573], ["La", "1b", 0.987, 0.5, 0.9556], ["Fe", "2c", 0.4922, 0.2476, 0.9789], ["Fe", "2c", 0.9935, 0.248, 0.4768], ["O", "1a", 0.5502, 0, 0.9585], ["O", "1a", 0.9228, 0, 0.4787], ["O", "1b", 0.058, 0.5, 0.4777], ["O", "1b", 0.4232, 0.5, 0.9953], ["O", "2c", 0.2232, 0.2242, 0.7488], ["O", "2c", 0.2744, 0.2158, 0.26], ["O", "2c", 0.7206, 0.2925, 0.7051], ["O", "2c", 0.7661, 0.2863, 0.2047]], "relaxed_in": "r²SCAN+U (U = 2.5 eV on Fe)", "starting_structure": "a guess, made by putting other elements into another crystal's structure, and relaxing or resizing it with learned potentials"}, "ground_state": {"method": "r²SCAN+U", "program": "dft", "energy_above_hull_meV_per_atom": 11, "magnetic_order": "antiferromagnetic"}, "notes_on_the_results": {"notes": ["It isn't an altermagnet, since a translation takes one spin's atoms to the other's, which makes the two spins' bands the same at every k-point. Of the orders that were searched, the best altermagnet lies 30 meV per Fe higher. That compares the best order of each sort on the structure and k-points of the search's rougher runs, and so leaves out what each gains by relaxing.", "The remaining notes are on the crystal's structure and ground state.", "The ground state's Fermi level lies about 0.4 eV below a gap of about 1.5 eV, with 2 holes between them for every 40 atoms. A functional without exact exchange, or a high symmetry, can spread out a carrier that the real crystal traps.", "The crystal comes out as a metal with its U, which suits insulators: a U favours moments, and an order of charges or orbitals that would open a gap can be missed."]}}